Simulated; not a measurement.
{"formula": "V4SnC2S", "space_group": "P-6m2", "property": "magnetic ordering temperature, exchange couplings and magnons", "method": {"name": "r²SCAN linear response, with a classical Monte Carlo", "program": "The DFT code and UppASD 6.0.2"}, "notes": ["The spins are turned slightly, with all the electrons free to relax, and the energy is mapped on E = −Σ J e·e over pairs of unit vectors, so a positive J favours parallel spins.", "The Curie–Weiss temperature is much rougher than an ordering temperature, and can have the wrong sign where couplings compete.", "A coupling's neighbours are the number of such pairs that an atom of its first site has, on average.", "An element's sites are numbered as they come in the structure.", "The values leave out spin–orbit coupling.", "The remaining notes are on the crystal's structure and ground state.", "r²SCAN can give a metal moments that are too large, or that the real one lacks, and can choose the wrong order."], "caution": "Some of these results are doubtful; see the notes after them.", "structure": {"cell": {"a": 3.111, "c": 11.827}, "sites": [["V", "2g", 0, 0, 0.3622], ["V", "2h", "1/3", "2/3", 0.1924], ["Sn", "1a", 0, 0, 0], ["C", "2i", "2/3", "1/3", 0.2727], ["S", "1d", "1/3", "2/3", 0.5]], "relaxed_in": "r²SCAN", "starting_structure": "a calculated one from the Open Quantum Materials Database"}, "values": {"neel_temperature_K": 135, "mean_field_temperature_K": 225, "curie_weiss_temperature_K": 25, "model_keeps_the_order": true, "magnon_bandwidth_meV": 346, "fastest_magnon_speed_km_per_s": 63, "slowest_magnon_speed_km_per_s": 29, "mean_spins_with_what_they_induce_μB": {"V1": 0.31, "V2": 0.76}, "chief_couplings": [{"pair": "V1–V2", "distance_Å": 2.69, "neighbours": 3, "spins": "opposed", "J_meV": -5.9}, {"pair": "V1–V2", "distance_Å": 4.12, "neighbours": 3, "spins": "opposed", "J_meV": -3.8}, {"pair": "V1–V1", "distance_Å": 3.11, "neighbours": 6, "spins": "parallel", "J_meV": -2.2}, {"pair": "V1–V1", "distance_Å": 3.26, "neighbours": 1, "spins": "opposed", "J_meV": -0.7}, {"pair": "V2–V2", "distance_Å": 3.11, "neighbours": 6, "spins": "parallel", "J_meV": 1.5}, {"pair": "V2–V2", "distance_Å": 4.55, "neighbours": 1, "spins": "parallel", "J_meV": 37.2}, {"pair": "V2–V2", "distance_Å": 5.51, "neighbours": 6, "spins": "parallel", "J_meV": -2.0}]}, "ground_state": {"method": "r²SCAN", "program": "dft", "energy_above_hull_meV_per_atom": 83, "magnetic_order": "antiferromagnetic"}, "notes_on_the_results": {"notes": ["In this calculation it is a metal.", "All of one atom's couplings add up to: V1 +18.7, V2 +75.4 meV. In such a sum each counts as positive where it favours this order. The model fades them out between 12 and 24 Å, and each sum is of the faded ones, though the chief couplings are given whole. In the model, parallel spins lie 32 meV per spin above this order, with the structure held.", "In the model this order is stable against every small turn, so no spiral, canting or other order lies lower.", "Moments this small change their size as they turn, which the model leaves out, so the temperatures may be wrong by a factor of two or more. Couplings that oppose this order cancel 42% of those that favour it. The Monte Carlo's figure is sensitive to errors in that share.", "The magnons are from linear spin-wave theory without anisotropy. The higher magnons would be broadened by the electrons' spin flips. The model holds these small moments at a fixed size, so its magnons may be far off.", "The response is on a k-mesh of 768 points, with a smearing of 0.1 eV.", "A metal's distant couplings converge slowly. In our test on 142 metals of up to 16 atoms, by the force theorem, a k-mesh 1.5 times as fine, with the couplings faded out by 36 Å, changed the mean-field temperature by a median 1%. It changed those stiffnesses and magnon speeds that we would give as values by a median 3%, and one in ten by over 14%, and it reversed the order's stability against small turns in 9 of the metals."]}, "run_times": {"this_property": ["r²SCAN single point (16 atoms, 162 k-points, spin-polarised, light settings): 15 s on 4 vCPUs (AMD EPYC).", "r²SCAN single point with exchange couplings (16 atoms, 768 k-points, spin-polarised): 38 min on 16 vCPUs (Intel Xeon).", "UppASD, classical Heisenberg Monte Carlo temperature scan with the model's ground state and spin waves (8 spins and 9,308 couplings per cell, supercells of some thousands of spins): 11 min on 4 vCPUs (AMD EPYC).", "Together these used 11 vCPU-hours."]}}